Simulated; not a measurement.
{"film": "silicon-rich hydrogenated amorphous silicon nitride (SiN:H) with 13% H", "gas": "HCl", "bond": "Si–Si", "reaction": "Si–Si + HCl → Si–Cl + H–Si", "method": "Plane-wave PAW DFT in VASP 6.6.1, at Γ, in fixed periodic cells with one molecule and no spin. The learned potential PET-MAD, with D3(BJ), proposed paths from each bond's roomiest sides, chose the bonds that DFT repeats, and chose the optimiser's steps. r²SCAN+rVV10 converged every minimum and saddle on its own forces at 400 eV, and relaxed down both sides of each saddle. Vibrations, and the energies that an outcome or a doubt quotes, are also at those settings. The other energies are single points at those structures, at 600 eV and with harder PAW datasets for most non-metals, in r²SCAN+rVV10, r²SCAN, rev-vdW-DF2 and PBE0-D3(BJ), of which the last three may prefer other structures. The top and the products were also tried as a triplet and with opposed spins, in r²SCAN+rVV10.", "cells": "The film is modelled by 5 periodic cells, with no surface, which were chosen from 12 for a low energy and a wide gap. Each was built from chosen groups, with no dangling bond, by Wooten, Winer and Weaire's bond switching on our own rough springs, at a chosen 2.6 g/cm³, so its chemistry is assumed, and a deposited film has more defects. The learned potential PET-MAD-S 1.6 then relaxed each, with or without a brief anneal, and kept whichever of 50 or more local disturbances lowered it, and r²SCAN+rVV10 relaxed it to zero stress. This record uses 3 of them, with their atoms relaxed again in VASP.", "atoms_in_a_cell": {"Si": 52, "N": 56, "H": 16}, "check_against_measurements": "These reactions missed our check against the literature, which is thin, and covers only H₂O and H₂ at Si–O, Ge–O, Si–Si and Si–N. With zero-point energies, r²SCAN+rVV10's lowest energies of reaction were 0.5 to 1.6 eV under four measured enthalpies, in silica, a sodium silicate and amorphous silicon, with one sign right. That mean error of 1.1 eV, or 530% of their size, misses both our first mark of 35% and the looser 0.3 eV that replaced it. Looking afterwards, we found each measured value between our lowest and typical ones, so these quickly made cells' most strained bonds are probably weaker than those that such measurements see. Only two of three measured orders were right, as H₂ came out harder to free from silicon than from its nitride. Two barriers met their mark of 25% on average, which says little: H₂'s release from silicon was 36% too high, and SiO₂'s typical barrier for H₂O matched a value that a model only extrapolates from the growth of cracks.", "known_errors": "In 14 such reactions of small molecules, all four functionals put the top too low against CCSD(T), by 0.16 to 0.23 eV on average (12 to 18%). So their agreement doesn't bound the error, and a rate may be 10³ to 10⁴ times too high at 25 °C, though tunnelling would raise the true one. Their energies of reaction were 0.03 to 0.05 eV off (4 to 8%). At 26 bonds in films, none of them a sulphide or selenide, our second DFT code agreed in r²SCAN+rVV10 to about 0.01 eV (1 to 2%). So did a 2×2×2 mesh, but for In₂O₃ and silicon's Si–Si, where it was 0.05 to 0.08 eV higher (3 to 13%). The search can miss the molecule's lowest pose near a bond, which leaves a barrier too low. The rest is by the learned potential. In a cell twice as wide, tops moved by 0.05 eV on average (3%) and products by 0.08 eV (13%), mostly down. The choice of random bonds leaves a typical value unsure by about 0.2 eV (11% of a top, and 27% of an energy of reaction), and a lowest value depends on these cells' few most strained bonds. In eight cases of silicon's compounds with no metal, a search with twice the effort moved no lowest or median top or energy of reaction by over 0.07 eV (7% of their mean size).", "definitions": "The molecule H–Y splits across one of the film's bonds M–X, to give M–Y and X–H. Here M is Si, X is Si, and Y is the molecule's Cl. Energies over the free gas include the strain of making room in a cell of fixed volume, which a surface would spare, and which can outweigh the bonds' own energies in a dense film or for a large molecule. The molecule reacts alone, inside the film. A second molecule, a surface, a charge or a radical can lower the barrier greatly. Other reactions, as where H goes to an atom that isn't bonded to M, weren't searched, and may be easier or end lower. These products too may lie lower once they have moved further apart. The top is the path's highest saddle, and the barrier counts from the lowest minimum found before it, which is usually the intact molecule near the bond or bound to M. Its way through the film to that minimum isn't included, and may be the slower step. The potential also proposed other forms of the molecule and of the products near the path's two ends, and the ways between those and the path weren't followed. The energy of reaction is that of the products' lowest form found. Where the film relaxed lower once the gas was taken away, energies count from that. Rates are for one bond, by harmonic transition-state theory, with no tunnelling or back reaction. Only the molecule, M, X and X's own H vibrate, none more softly than 60 cm⁻¹. A prefactor goes with the barrier as given, and so holds the zero-point term. The rate at 1 bar is the rate once there times the chance that a molecule is there, in equilibrium with an ideal gas, and free energies have each gas at 1 bar. The film needn't last at these temperatures.", "search": "The cells have 96 such bonds, counting each from both ends. The potential searched 24 at random, and 24 more whose tops or products were their cell's lowest in a quicker look at the rest. At the random ones it found products that didn't last at 9, other bonds reacting too or instead at 5, a saddle at 4, no path at 3, the molecule splitting at another bond first at 2 and the molecule falling apart once it was put there at 1. Those counts aren't DFT's. At each bond with a barrier the potential then tried eight more poses of the intact molecule, and any in which the film had moved far or settled was passed over. DFT relaxed the lowest if it looked likely to add at least 0.08 eV and a tenth to the barrier, beyond any lasting change of the film at the path's start. ", "summary_eV": {"the lowest top over the free gas": {"r²SCAN+rVV10": 0.78, "r²SCAN": 1.12, "rev-vdW-DF2": 0.81, "PBE0-D3(BJ)": 0.78, "note": "Of the 6 bonds studied, the molecule splits at another bond first at 1. M and X stay bonded. The path's stretches weren't all joined by saddles' own descents, so it may have a further hump."}, "the barrier at the bond with the lowest top": {"r²SCAN+rVV10": 1.24, "r²SCAN": 1.24, "rev-vdW-DF2": 1.24, "PBE0-D3(BJ)": 1.28, "note": "Of the 6 bonds studied, the molecule splits at another bond first at 1. M and X stay bonded. The path's stretches weren't all joined by saddles' own descents, so it may have a further hump."}, "the lowest energy of reaction": {"r²SCAN+rVV10": -0.99, "r²SCAN": -0.72, "rev-vdW-DF2": -0.77, "PBE0-D3(BJ)": -1.13}, "a typical top over the free gas": {"r²SCAN+rVV10": 2.5, "r²SCAN": 2.86, "rev-vdW-DF2": 2.4, "PBE0-D3(BJ)": 2.42, "note": "It's over 3 bonds. The potential found a path of this reaction's own at only 5 of 24 random bonds. M and X stay bonded at 1 of them."}, "a typical barrier": {"r²SCAN+rVV10": 1.0, "r²SCAN": 1.0, "rev-vdW-DF2": 0.97, "PBE0-D3(BJ)": 1.09, "note": "It's over 3 bonds. The potential found a path of this reaction's own at only 5 of 24 random bonds. M and X stay bonded at 1 of them."}, "a typical energy of reaction": {"r²SCAN+rVV10": 0.83, "r²SCAN": 1.16, "rev-vdW-DF2": 0.96, "PBE0-D3(BJ)": 0.65, "note": "It's over 3 bonds. The potential found a path of this reaction's own at only 5 of 24 random bonds. M and X stay bonded at 1 of them."}}, "methods_agree_on": {"the sign of the lowest energy of reaction": true, "the sign of a typical energy of reaction": true, "the order of the bonds' tops": true, "the order of their energies of reaction": true}, "bonds": [{"cell": 1, "atoms_M_and_X": [6, 17], "chosen_for": "a low top", "outcome": "The path has one saddle.", "over_the_free_gas_and_the_bare_film_eV": {"before the top": {"r²SCAN+rVV10": -0.46, "r²SCAN": -0.12, "rev-vdW-DF2": -0.43, "PBE0-D3(BJ)": -0.5}, "top": {"r²SCAN+rVV10": 0.78, "r²SCAN": 1.12, "rev-vdW-DF2": 0.81, "PBE0-D3(BJ)": 0.78}, "products": {"r²SCAN+rVV10": -0.28, "r²SCAN": 0.01, "rev-vdW-DF2": -0.08, "PBE0-D3(BJ)": -0.44}}, "barrier_eV": {"r²SCAN+rVV10": 1.24, "r²SCAN": 1.24, "rev-vdW-DF2": 1.24, "PBE0-D3(BJ)": 1.28}, "r²SCAN+rVV10": {"zero-point_energies_to_add_eV": {"before the top": 0.06, "top": -0.02, "products": 0.12}, "top's_imaginary_wavenumber_with_the_rest_of_the_film_held_per_cm": 828, "bare_film": {"M's_neighbours_Å": "H 1.48, N 1.74, N 1.81, Si 2.43", "X's_neighbours_Å": "N 1.75, N 1.80, N 1.81, Si 2.43", "angles_at_X_from_M_degrees": [91, 98, 145], "distances_Å": {"M–X": 2.43}, "Bader_charges": {"M": 2.26, "X": 2.22}, "gap_at_Γ_eV": {"r²SCAN+rVV10": 2.51, "PBE0-D3(BJ)": 3.99}}, "before the top": {"distances_Å": {"M–X": 2.43, "M–Y": 3.75, "Y–H": 1.33, "X–H": 4.84}, "Bader_charges": {"M": 2.28, "X": 2.2, "Y": -0.42, "H": 0.36}, "Y's_neighbours_Å": "H 1.33", "gap_at_Γ_eV": {"r²SCAN+rVV10": 2.49, "PBE0-D3(BJ)": 3.97}}, "top": {"distances_Å": {"M–X": 2.71, "M–Y": 2.88, "Y–H": 1.74, "X–H": 1.87}, "Bader_charges": {"M": 2.63, "X": 2.64, "Y": -0.6, "H": -0.33}, "gap_at_Γ_eV": {"r²SCAN+rVV10": 2.15, "PBE0-D3(BJ)": 3.62}}, "products": {"distances_Å": {"M–X": 3.41, "M–Y": 2.07, "Y–H": 2.28, "X–H": 1.45}, "Bader_charges": {"M": 2.92, "X": 2.98, "Y": -0.74, "H": -0.67}, "Y's_neighbours_Å": "Si 2.07", "gap_at_Γ_eV": {"r²SCAN+rVV10": 2.71, "PBE0-D3(BJ)": 4.15}}, "atoms_about_M_at_the_top_Å": "Si(M) 0.00 0.00 0.00; H -0.74 -0.59 -1.10; N 1.69 -0.30 0.04; N -0.79 -0.70 1.41; H(H) -0.03 1.58 -0.96; Si(X) -0.18 2.64 0.58; Cl(Y) 0.15 1.17 -2.63; Si 2.12 -1.94 0.48; N -1.70 2.24 1.36; N 1.31 2.62 1.47; N -0.22 4.30 -0.05; H 0.13 0.70 -5.44; Si -1.49 5.32 0.70", "rates": {"25 °C": {"log10_prefactor_per_s": 13.7, "log10_rate_once_there_per_s": -7.3, "log10_rate_at_1_bar_per_s": -7.7, "its_range_over_the_methods": [-13.3, -7.7], "free_energy_of_reaction_eV": 0.28}, "400 °C": {"log10_prefactor_per_s": 13.1, "log10_rate_once_there_per_s": 3.8, "log10_rate_at_1_bar_per_s": -0.3, "its_range_over_the_methods": [-2.9, -0.3], "free_energy_of_reaction_eV": 0.89}, "900 °C": {"log10_prefactor_per_s": 12.9, "log10_rate_once_there_per_s": 7.6, "log10_rate_at_1_bar_per_s": 2.3, "its_range_over_the_methods": [0.9, 2.3], "free_energy_of_reaction_eV": 1.68}}}}, {"cell": 1, "atoms_M_and_X": [17, 6], "chosen_for": "a low top", "outcome": "The path has 2 saddles. M and X stay bonded in the products.", "over_the_free_gas_and_the_bare_film_eV": {"before the top": {"r²SCAN+rVV10": -0.46, "r²SCAN": -0.12, "rev-vdW-DF2": -0.43, "PBE0-D3(BJ)": -0.5}, "top": {"r²SCAN+rVV10": 0.78, "r²SCAN": 1.12, "rev-vdW-DF2": 0.81, "PBE0-D3(BJ)": 0.78}, "products": {"r²SCAN+rVV10": 0.21, "r²SCAN": 0.5, "rev-vdW-DF2": 0.46, "PBE0-D3(BJ)": -0.05}}, "barrier_eV": {"r²SCAN+rVV10": 1.24, "r²SCAN": 1.24, "rev-vdW-DF2": 1.24, "PBE0-D3(BJ)": 1.28}, "r²SCAN+rVV10": {"zero-point_energies_to_add_eV": {"before the top": 0.06, "top": -0.01, "products": 0.16}, "top's_imaginary_wavenumber_with_the_rest_of_the_film_held_per_cm": 831, "each_step's_start,_saddle_and_end_over_the_path's_start,_at_the_search's_settings,_eV": [[0.0, 1.26, 0.19], [0.11, 0.81, 0.7]], "bare_film": {"M's_neighbours_Å": "N 1.75, N 1.80, N 1.81, Si 2.43", "X's_neighbours_Å": "H 1.48, N 1.74, N 1.81, Si 2.43", "angles_at_X_from_M_degrees": [106, 110, 117], "distances_Å": {"M–X": 2.43}, "Bader_charges": {"M": 2.22, "X": 2.26}, "gap_at_Γ_eV": {"r²SCAN+rVV10": 2.51, "PBE0-D3(BJ)": 3.99}}, "before the top": {"distances_Å": {"M–X": 2.43, "M–Y": 5.38, "Y–H": 1.33, "X–H": 3.7}, "Bader_charges": {"M": 2.2, "X": 2.28, "Y": -0.43, "H": 0.36}, "Y's_neighbours_Å": "H 1.33", "gap_at_Γ_eV": {"r²SCAN+rVV10": 2.49, "PBE0-D3(BJ)": 3.97}}, "top": {"distances_Å": {"M–X": 2.71, "M–Y": 3.55, "Y–H": 1.74, "X–H": 1.85}, "Bader_charges": {"M": 2.64, "X": 2.63, "Y": -0.6, "H": -0.33}, "gap_at_Γ_eV": {"r²SCAN+rVV10": 2.15, "PBE0-D3(BJ)": 3.62}}, "products": {"distances_Å": {"M–X": 2.88, "M–Y": 2.19, "Y–H": 2.46, "X–H": 1.5}, "Bader_charges": {"M": 3.02, "X": 2.91, "Y": -0.76, "H": -0.75}, "Y's_neighbours_Å": "Si 2.19, Si 2.39", "other_bonds_changed": {"made": {"Si(X)–Cl(Y)": 1, "Si(M)–H(H)": 1}}, "gap_at_Γ_eV": {"r²SCAN+rVV10": 2.76, "PBE0-D3(BJ)": 4.21}}, "atoms_about_M_at_the_top_Å": "Si(M) 0.00 0.00 0.00; N 1.48 -0.01 0.89; N -1.53 -0.40 0.78; N -0.04 1.66 -0.63; H(H) 0.14 -1.06 -1.54; Si(X) 0.18 -2.64 -0.58; Si -1.32 2.68 0.12; N -0.61 -3.34 0.83; N 1.86 -2.94 -0.54; Cl(Y) 0.33 -1.47 -3.21; H -0.56 -3.23 -1.68; Si 2.30 -4.58 -0.10; H 0.31 -1.94 -6.02", "rates": {"25 °C": {"log10_prefactor_per_s": 13.6, "log10_rate_once_there_per_s": -7.4, "log10_rate_at_1_bar_per_s": -7.8, "its_range_over_the_methods": [-13.4, -7.8], "free_energy_of_reaction_eV": 0.83}, "400 °C": {"log10_prefactor_per_s": 13.1, "log10_rate_once_there_per_s": 3.8, "log10_rate_at_1_bar_per_s": -0.3, "its_range_over_the_methods": [-2.9, -0.3], "free_energy_of_reaction_eV": 1.46}, "900 °C": {"log10_prefactor_per_s": 13.0, "log10_rate_once_there_per_s": 7.6, "log10_rate_at_1_bar_per_s": 2.3, "its_range_over_the_methods": [0.9, 2.4], "free_energy_of_reaction_eV": 2.28}}}, "doubts": ["Some of these results are doubtful; see the notes after them."], "notes_on_the_results": {"doubts": ["The path's stretches weren't all joined by saddles' own descents, so it may have a further hump."]}}, {"cell": 1, "atoms_M_and_X": [23, 50], "chosen_for": "being typical", "outcome": "The path has 2 saddles. M and X stay bonded in the products.", "over_the_free_gas_and_the_bare_film_eV": {"before the top": {"r²SCAN+rVV10": 0.23, "r²SCAN": 0.59, "rev-vdW-DF2": 0.21, "PBE0-D3(BJ)": 0.18}, "top": {"r²SCAN+rVV10": 1.36, "r²SCAN": 1.74, "rev-vdW-DF2": 1.24, "PBE0-D3(BJ)": 1.51}, "products": {"r²SCAN+rVV10": 0.67, "r²SCAN": 1.0, "rev-vdW-DF2": 0.76, "PBE0-D3(BJ)": 0.59}}, "barrier_eV": {"r²SCAN+rVV10": 1.13, "r²SCAN": 1.14, "rev-vdW-DF2": 1.04, "PBE0-D3(BJ)": 1.32}, "r²SCAN+rVV10": {"zero-point_energies_to_add_eV": {"before the top": 0.07, "top": -0.01, "products": 0.08}, "top's_imaginary_wavenumber_with_the_rest_of_the_film_held_per_cm": 730, "each_step's_start,_saddle_and_end_over_the_path's_start,_at_the_search's_settings,_eV": [[0.0, 1.14, 0.48], [0.48, 0.64, 0.45]], "bare_film": {"M's_neighbours_Å": "N 1.74, N 1.79, Si 2.28, Si 2.42", "X's_neighbours_Å": "N 1.70, N 1.83, Si 2.28, Si 2.33", "angles_at_X_from_M_degrees": [86, 102, 119], "distances_Å": {"M–X": 2.28}, "Bader_charges": {"M": 1.44, "X": 1.45}, "gap_at_Γ_eV": {"r²SCAN+rVV10": 2.51, "PBE0-D3(BJ)": 3.99}}, "before the top": {"distances_Å": {"M–X": 2.27, "M–Y": 3.71, "Y–H": 1.32, "X–H": 3.13}, "Bader_charges": {"M": 1.5, "X": 1.47, "Y": -0.41, "H": 0.34}, "Y's_neighbours_Å": "H 1.32", "gap_at_Γ_eV": {"r²SCAN+rVV10": 2.48, "PBE0-D3(BJ)": 3.97}}, "top": {"distances_Å": {"M–X": 2.24, "M–Y": 3.35, "Y–H": 1.75, "X–H": 1.85}, "Bader_charges": {"M": 1.91, "X": 1.47, "Y": -0.53, "H": -0.43}, "other_bonds_changed": {"made": {"Si–H(H)": 1}}, "gap_at_Γ_eV": {"r²SCAN+rVV10": 1.74, "PBE0-D3(BJ)": 3.15}}, "products": {"distances_Å": {"M–X": 2.23, "M–Y": 2.25, "Y–H": 4.55, "X–H": 1.58}, "Bader_charges": {"M": 2.22, "X": 1.71, "Y": -0.74, "H": -0.75}, "Y's_neighbours_Å": "Si 2.25", "other_bonds_changed": {"made": {"Si–H(H)": 1}}, "gap_at_Γ_eV": {"r²SCAN+rVV10": 2.5, "PBE0-D3(BJ)": 3.93}}, "atoms_about_M_at_the_top_Å": "Si(M) 0.00 0.00 0.00; N -1.49 -0.45 -0.77; N 1.24 -1.05 -0.73; Si(X) -0.83 -0.28 2.06; Si -0.11 2.45 0.07; N -2.39 0.53 1.51; Si 1.52 -0.62 -2.40; Si -1.40 -1.19 -2.29; Si -3.01 -0.23 0.05; H(H) 0.55 -1.29 2.75; N -0.24 -3.01 0.77; Cl(Y) 2.06 -0.42 2.61; N -0.48 0.62 3.42; Si -0.10 -2.84 2.52; Si -0.27 2.29 3.07; H 3.26 1.52 1.85; N 1.40 -3.43 3.20; Si -1.70 0.73 4.63; N 0.10 -2.31 5.37", "rates": {"25 °C": {"log10_prefactor_per_s": 14.0, "log10_rate_once_there_per_s": -5.1, "log10_rate_at_1_bar_per_s": -17.5, "its_range_over_the_methods": [-23.8, -15.4], "free_energy_of_reaction_eV": 1.19}, "400 °C": {"log10_prefactor_per_s": 13.5, "log10_rate_once_there_per_s": 5.0, "log10_rate_at_1_bar_per_s": -4.7, "its_range_over_the_methods": [-7.5, -3.8], "free_energy_of_reaction_eV": 1.79}, "900 °C": {"log10_prefactor_per_s": 13.3, "log10_rate_once_there_per_s": 8.4, "log10_rate_at_1_bar_per_s": -0.2, "its_range_over_the_methods": [-1.8, 0.3], "free_energy_of_reaction_eV": 2.56}}}}, {"cell": 1, "atoms_M_and_X": [35, 19], "chosen_for": "being typical", "outcome": "The path has one saddle.", "over_the_free_gas_and_the_bare_film_eV": {"before the top": {"r²SCAN+rVV10": 3.83, "r²SCAN": 4.19, "rev-vdW-DF2": 3.6, "PBE0-D3(BJ)": 3.49}, "top": {"r²SCAN+rVV10": 3.89, "r²SCAN": 4.25, "rev-vdW-DF2": 3.69, "PBE0-D3(BJ)": 3.57}, "products": {"r²SCAN+rVV10": 1.56, "r²SCAN": 1.89, "rev-vdW-DF2": 1.65, "PBE0-D3(BJ)": 1.32}}, "barrier_eV": {"r²SCAN+rVV10": 0.06, "r²SCAN": 0.06, "rev-vdW-DF2": 0.09, "PBE0-D3(BJ)": 0.09}, "r²SCAN+rVV10": {"zero-point_energies_to_add_eV": {"before the top": 0.11, "top": 0.07, "products": 0.14}, "top's_imaginary_wavenumber_with_the_rest_of_the_film_held_per_cm": 452, "bare_film": {"M's_neighbours_Å": "N 1.70, N 1.78, N 1.79, Si 2.44", "X's_neighbours_Å": "N 1.74, N 1.78, N 1.83, Si 2.44", "angles_at_X_from_M_degrees": [90, 114, 119], "distances_Å": {"M–X": 2.44}, "Bader_charges": {"M": 2.32, "X": 2.27}, "gap_at_Γ_eV": {"r²SCAN+rVV10": 2.51, "PBE0-D3(BJ)": 3.99}}, "before the top": {"distances_Å": {"M–X": 2.59, "M–Y": 2.8, "Y–H": 1.31, "X–H": 2.54}, "Bader_charges": {"M": 2.32, "X": 2.26, "Y": -0.36, "H": 0.24}, "Y's_neighbours_Å": "H 1.31", "gap_at_Γ_eV": {"r²SCAN+rVV10": 2.48, "PBE0-D3(BJ)": 3.96}}, "top": {"distances_Å": {"M–X": 2.67, "M–Y": 2.86, "Y–H": 1.32, "X–H": 2.19}, "Bader_charges": {"M": 2.36, "X": 2.28, "Y": -0.41, "H": 0.23}, "gap_at_Γ_eV": {"r²SCAN+rVV10": 2.47, "PBE0-D3(BJ)": 3.94}}, "products": {"distances_Å": {"M–X": 3.55, "M–Y": 2.16, "Y–H": 2.2, "X–H": 1.46}, "Bader_charges": {"M": 3.02, "X": 3.0, "Y": -0.77, "H": -0.71}, "Y's_neighbours_Å": "Si 2.16", "gap_at_Γ_eV": {"r²SCAN+rVV10": 2.54, "PBE0-D3(BJ)": 4.01}}, "atoms_about_M_at_the_top_Å": "Si(M) 0.00 0.00 0.00; N 1.17 -1.11 -0.58; N 0.86 1.53 0.00; N -0.44 -0.83 1.51; H(H) -0.71 -0.49 -2.04; Si(X) -2.26 0.79 -1.17; N -0.76 1.66 2.12; Si -0.01 0.26 2.79; Cl(Y) -1.04 -1.77 -1.99; Si 2.00 -0.53 -2.05; Si 0.89 2.30 -1.59; Si 0.51 2.55 1.38; Si 0.75 -2.91 -0.51; N -3.04 0.52 0.35; N 1.54 1.08 -2.68; Si -2.42 1.53 1.68; N -2.30 2.53 -1.58; H -2.92 -2.38 -0.40; N -2.98 -0.04 -2.60; N -0.81 -3.84 -0.57; Si -1.08 2.59 -2.90; N -0.95 1.10 -3.88; Si 1.47 -2.49 -3.27; Si -2.09 -0.19 -4.12; H -1.55 -3.58 -3.14; N -1.26 -1.66 -4.73; Si -0.62 -3.21 -4.21", "rates": {"25 °C": {"log10_prefactor_per_s": 13.5, "log10_rate_once_there_per_s": 12.4, "log10_rate_at_1_bar_per_s": -61.9, "its_range_over_the_methods": [-67.9, -56.5], "free_energy_of_reaction_eV": 2.16}, "400 °C": {"log10_prefactor_per_s": 13.3, "log10_rate_once_there_per_s": 12.8, "log10_rate_at_1_bar_per_s": -24.8, "its_range_over_the_methods": [-27.4, -22.4], "free_energy_of_reaction_eV": 2.8}, "900 °C": {"log10_prefactor_per_s": 13.2, "log10_rate_once_there_per_s": 13.0, "log10_rate_at_1_bar_per_s": -12.1, "its_range_over_the_methods": [-13.6, -10.7], "free_energy_of_reaction_eV": 3.63}}}}, {"cell": 2, "atoms_M_and_X": [7, 33], "chosen_for": "being typical", "outcome": "The path has one saddle. The barrier counts from another minimum of the molecule's, which lies 1.10 eV under the path's start. The products' lowest form is 0.17 eV under the path's own end.", "over_the_free_gas_and_the_bare_film_eV": {"before the top": {"r²SCAN+rVV10": 0.45, "r²SCAN": 0.81, "rev-vdW-DF2": 0.49, "PBE0-D3(BJ)": 0.31}, "top": {"r²SCAN+rVV10": 2.26, "r²SCAN": 2.61, "rev-vdW-DF2": 2.26, "PBE0-D3(BJ)": 2.18}, "products": {"r²SCAN+rVV10": 0.25, "r²SCAN": 0.58, "rev-vdW-DF2": 0.48, "PBE0-D3(BJ)": 0.05}}, "barrier_eV": {"r²SCAN+rVV10": 1.8, "r²SCAN": 1.8, "rev-vdW-DF2": 1.77, "PBE0-D3(BJ)": 1.88}, "r²SCAN+rVV10": {"zero-point_energies_to_add_eV": {"before the top": 0.07, "top": 0.01, "products": 0.12}, "top's_imaginary_wavenumber_with_the_rest_of_the_film_held_per_cm": 560, "bare_film": {"M's_neighbours_Å": "H 1.48, N 1.75, N 1.77, Si 2.41", "X's_neighbours_Å": "N 1.73, N 1.77, N 1.79, Si 2.41", "angles_at_X_from_M_degrees": [107, 110, 111], "distances_Å": {"M–X": 2.41}, "Bader_charges": {"M": 2.14, "X": 2.39}, "gap_at_Γ_eV": {"r²SCAN+rVV10": 2.65, "PBE0-D3(BJ)": 4.09}}, "before the top": {"distances_Å": {"M–X": 2.39, "M–Y": 3.53, "Y–H": 1.32, "X–H": 4.51}, "Bader_charges": {"M": 2.03, "X": 2.48, "Y": -0.38, "H": 0.33}, "Y's_neighbours_Å": "H 1.32", "gap_at_Γ_eV": {"r²SCAN+rVV10": 2.71, "PBE0-D3(BJ)": 4.14}}, "top": {"distances_Å": {"M–X": 2.77, "M–Y": 2.8, "Y–H": 1.56, "X–H": 1.86}, "Bader_charges": {"M": 2.56, "X": 2.69, "Y": -0.52, "H": -0.33}, "other_bonds_changed": {"made": {"Si(M)–H(H)": 1}}, "gap_at_Γ_eV": {"r²SCAN+rVV10": 2.62, "PBE0-D3(BJ)": 4.06}}, "products": {"distances_Å": {"M–X": 4.37, "M–Y": 1.98, "Y–H": 4.64, "X–H": 1.48}, "Bader_charges": {"M": 2.96, "X": 2.98, "Y": -0.78, "H": -0.68}, "Y's_neighbours_Å": "Si 1.98", "gap_at_Γ_eV": {"r²SCAN+rVV10": 2.59, "PBE0-D3(BJ)": 4.03}}, "atoms_about_M_at_the_top_Å": "Si(M) 0.00 0.00 0.00; H 0.99 -0.72 0.83; H(H) -0.85 0.26 1.45; N 1.09 0.92 -0.96; N -0.81 -1.16 -1.01; Si(X) -1.58 1.95 1.17; Si 2.53 -0.14 -1.16; Cl(Y) -0.97 -0.92 2.46; Si 0.11 -1.46 -2.48; H 1.39 -1.28 2.95; N -1.95 3.00 -0.16; N -3.00 1.17 1.68; N -0.64 2.72 2.43; Si 0.76 3.55 1.68; H -1.14 -3.64 1.51; Si 1.16 -1.07 4.38; N -3.34 -2.33 2.34; Si -3.41 1.10 3.36; N -1.93 -1.75 5.11", "rates": {"25 °C": {"log10_prefactor_per_s": 13.5, "log10_rate_once_there_per_s": -16.9, "log10_rate_at_1_bar_per_s": -33.1, "its_range_over_the_methods": [-39.1, -31.8], "free_energy_of_reaction_eV": 0.83}, "400 °C": {"log10_prefactor_per_s": 13.1, "log10_rate_once_there_per_s": -0.4, "log10_rate_at_1_bar_per_s": -11.9, "its_range_over_the_methods": [-14.5, -11.3], "free_energy_of_reaction_eV": 1.45}, "900 °C": {"log10_prefactor_per_s": 12.9, "log10_rate_once_there_per_s": 5.2, "log10_rate_at_1_bar_per_s": -4.5, "its_range_over_the_methods": [-6.0, -4.2], "free_energy_of_reaction_eV": 2.25}}}}, {"cell": 3, "atoms_M_and_X": [41, 14], "chosen_for": "low products", "outcome": "By the potential, the molecule splits at another bond first, so only these products are given, as DFT relaxed them from the potential's.", "over_the_free_gas_and_the_bare_film_eV": {"products": {"r²SCAN+rVV10": -0.99, "r²SCAN": -0.72, "rev-vdW-DF2": -0.77, "PBE0-D3(BJ)": -1.13}}, "r²SCAN+rVV10": {"zero-point_energies_to_add_eV": {"products": 0.08}, "bare_film": {"M's_neighbours_Å": "N 1.74, N 1.78, Si 2.28, Si 2.60", "X's_neighbours_Å": "N 1.83, Si 2.27, Si 2.56, Si 2.60", "angles_at_X_from_M_degrees": [109, 112, 126], "distances_Å": {"M–X": 2.6}, "Bader_charges": {"M": 1.58, "X": 0.91}, "gap_at_Γ_eV": {"r²SCAN+rVV10": 2.65, "PBE0-D3(BJ)": 4.08}}, "products": {"distances_Å": {"M–X": 3.25, "M–Y": 2.19, "Y–H": 2.47, "X–H": 1.51}, "Bader_charges": {"M": 2.24, "X": 1.46, "Y": -0.76, "H": -0.68}, "Y's_neighbours_Å": "Si 2.19", "gap_at_Γ_eV": {"r²SCAN+rVV10": 2.71, "PBE0-D3(BJ)": 4.17}}, "atoms_about_M_in_the_products_Å": "Si(M) 0.00 0.00 0.00; N -1.57 0.55 0.33; N 0.81 0.74 -1.36; H(H) 0.87 -1.53 0.90; Cl(Y) -0.59 -1.82 -1.06; H -2.16 0.43 -0.50; Si 1.22 1.29 1.56; Si -0.19 0.85 -2.79; Si 2.15 1.81 -0.97; H -1.48 0.18 -2.60; Si(X) 2.03 -2.46 0.64; Si -1.06 -2.78 2.64; Si 3.66 -2.03 -0.86; N 2.95 -2.27 2.13; N 0.57 -3.64 2.51; H 0.19 -4.36 -1.25; Si 1.41 -4.61 -0.44; Si 2.00 -3.04 3.39; H 4.30 -4.24 1.45", "rates": {"25 °C": {"free_energy_of_reaction_eV": -0.46}, "400 °C": {"free_energy_of_reaction_eV": 0.14}, "900 °C": {"free_energy_of_reaction_eV": 0.91}}}}], "run_times": ["r²SCAN+rVV10 relaxation of the film alone, in VASP, 3 runs (124 atoms): 217 to 286 s each on 16 vCPUs (AMD EPYC, Intel Xeon).", "a search for the reaction's paths with the learned potential PET-MAD and D3(BJ), 3 runs (126 atoms): 9,681 to 11,893 s each on 8 vCPUs (AMD EPYC).", "r²SCAN+rVV10 search for the saddle and its two sides, in VASP, with the learned potential PET-MAD choosing the steps, 5 runs (126 atoms): 1,613 to 11,732 s each on 16 vCPUs (AMD EPYC, Intel Xeon).", "r²SCAN+rVV10 relaxation of the products, in VASP, with the learned potential PET-MAD choosing the steps, 6 runs (126 atoms): 232 to 766 s each on 16 vCPUs (AMD EPYC, Intel Xeon).", "r²SCAN+rVV10 relaxation of the film once the gas is taken out, in VASP, with the learned potential PET-MAD choosing the steps, 6 runs (124 atoms): 237 to 668 s each on 16 vCPUs (AMD EPYC, Intel Xeon).", "a search for the molecule's other poses with the learned potential PET-MAD and D3(BJ), 5 runs (126 atoms): 68 to 103 s each on 4 vCPUs (AMD EPYC).", "single points in r²SCAN+rVV10, then rev-vdW-DF2, then r²SCAN, then PBE0-D3(BJ), in VASP, 20 runs (2 to 126 atoms): 176 to 1,660 s each on 16 vCPUs (AMD EPYC, Intel Xeon).", "r²SCAN+rVV10 vibrations of the reacting atoms, by finite differences, in VASP, 22 runs (124 to 126 atoms): 520 to 2,472 s each on 16 vCPUs (AMD EPYC, Intel Xeon).", "r²SCAN+rVV10 single points with no spin, opposed spins and as a triplet, in VASP, 11 runs (126 atoms): 437 to 861 s each on 16 vCPUs (AMD EPYC, Intel Xeon).", "r²SCAN+rVV10 relaxation of the intact molecule, in VASP, with the learned potential PET-MAD choosing the steps, 2 runs (126 atoms): 142 to 417 s each on 16 vCPUs (AMD EPYC).", "r²SCAN+rVV10 relaxation and vibrations of the free gas, in VASP (2 atoms): 303 s on 16 vCPUs (Intel Xeon)."]}